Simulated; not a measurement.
{"formula": "IrS2", "space_group": "Pnma", "property": "orbital make-up of the electronic states", "method": {"name": "r²SCAN, with Löwdin's projections of the states", "program": "our DFT code", "known_error": "In our tests on 61 crystals, our DFT code and VASP agreed within 0.05 eV on a centre and 1 point on a share nine times in ten, but another choice of orbitals often changes a share by 10 to 60% of itself, and typically moves a centre by 0.1 eV, or by 0.3 for an early metal's d and 0.7 for a metal's p."}, "notes": ["Our DFT code projects the states on free atoms' orbitals, made orthogonal by Löwdin's method, and our own script averages over energy, so counts and shares are approximate.", "A shell's centre is the mean energy of the middle 80% of its filled states, over all its element's atoms, and its marks are the means around their 10% and 90% points. Its count includes its share of the bonds, so a formally empty shell has one too.", "Energies are from the valence-band top, and states are counted down to −12 eV, or −17 for S 3p. A shell may have gaps between its marks, so its centre is a mean and needn't be a level. Weight in a distant band can pull a mark far out, and the centre too.", "The shares of the highest filled and the lowest empty state are means over any states that are degenerate with them. Those within 0.3 eV can differ, since a flatter band nearby can outweigh that state.", "The rest of the states lies in shells that aren't named, such as most elements' outer s, or in no orbital, as between the atoms. Most metals' empty p shells aren't projected on, so their neighbours' counts and shares take in part of that weight.", "These states are calculated without spin–orbit coupling, which would split Ir 5d."], "caution": "The crystal's structure or ground state is in some doubt; see the notes after the results.", "values": {"filled_shells": {"Ir 5d": {"electrons_per_atom": 7.5, "centre_eV": -3.65, "lower_mark_eV": -6.8, "upper_mark_eV": -1.4}, "S 3p": {"electrons_per_atom": 4.3, "centre_eV": -4.72, "lower_mark_eV": -7.8, "upper_mark_eV": -1.2}}, "shares_within_0.3_eV_of_the_valence_band_top_percent": {"S 3p": 65, "Ir 5d": 30, "the rest": 6}, "shares_within_0.3_eV_of_the_conduction_band_bottom_percent": {"S 3p": 53, "Ir 5d": 33, "the rest": 14}, "shares_of_the_highest_filled_state_percent": {"S 3p": 68, "Ir 5d": 28, "the rest": 4}, "shares_of_the_lowest_empty_state_percent": {"S 3p": 63, "Ir 5d": 25, "the rest": 12}}, "structure": {"cell": {"a": 19.947, "b": 3.58, "c": 5.655}, "sites": [["Ir", "4c", 0.0773, 0.25, 0.0733], ["Ir", "4c", 0.3039, 0.25, 0.0588], ["S", "4c", 0.1236, 0.25, 0.4531], ["S", "4c", 0.2633, 0.25, 0.6793], ["S", "4c", 0.3591, 0.25, 0.4366], ["S", "4c", 0.4914, 0.25, 0.7232]], "relaxed_in": "r²SCAN", "starting_structure": "a measured one from the Crystallography Open Database"}, "ground_state": {"method": "r²SCAN", "program": "our DFT code", "energy_above_hull_meV_per_atom": 0, "magnetic_order": "none"}, "notes_on_the_results": {"notes": ["The remaining notes are on the crystal's structure and ground state.", "Only estimates put some other structures of this formula higher, so one may still be lower. They rest partly on stored DFT results in our DFT code's r²SCAN, and partly on a structure that a learned potential relaxed, and DFT didn't.", "At its size, the gap in r²SCAN is typically 20 to 40% too narrow, by our tests, and can be under half the real one."]}, "run_times": {"this_property": ["Our DFT code, r²SCAN single point with density of states (24 atoms, 120 k-points, 480-point k-mesh for the density of states): 38 s on 16 vCPUs (AMD EPYC)."]}}